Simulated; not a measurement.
{"material": "amorphous SiO₂/largely crystalline HfO₂ with an oxide layer of 50% Ca and 50% Po", "family": "dipole layers between amorphous silica and largely crystalline hafnia", "design": {"dopant": "Ca", "codopant": "Po", "share": 50}, "added_cations_1e14_per_cm2": {"Ca": 3.63, "Po": 3.63}, "method": "Learned potentials made this structure. NEP89 quenched the two films, and PET-MAD relaxed them, and then, with every mass set to 25 u, melted the middle of the stack at 5000 K, held it at 3200 K for 4.5 ps, cooled it to 1400 K in 9 ps and then to 100 K, and relaxed it. r²SCAN at 500 eV (PAW, Γ point, dipole correction) then relaxed it for up to 12 steps, towards 0.12 eV/Å. Atoms tagged 0 stayed where the potentials put them, and those tagged 2 moved as one body. The undoped stacks' and crystalline oxides' values were calculated beforehand in the DFT code, with the same PAW files. A threshold shift is the vacuum step of a blank, which is the same stack with a layer of HfO₂, less this stack's.", "check_against_measurements": "This method missed its check: for six elements, differences between mean shifts were 0.32 V off, where 0.25 was allowed and predicting no change gives 0.44. That supports a large change's direction, and not its size. The other quantities are unchecked. No measured shift was compared for Ca. No measured shift was compared for Po.", "limits": "There is no silicon channel, gate metal or fixed charge, and the layer was put at the interface by hand. The potentials have no explicit long-range electrostatics. PET-MAD's energies favour large dipoles more than r²SCAN's do, so it probably exaggerates differences between layers. The slab's free faces can set its gap. The melt's height is fixed by an assumed volume for each oxide, which the added thickness mostly repeats.", "note": "This is one small glass. Its step scatters from glass to glass by 0.6 to 1.2 V, depending on the layer, so only the mean of many is a prediction. A state's shares are as the DFT code divides it among the atoms, and another division would give other shares.", "zero_of_the_shifts": "The blank only adds HfO₂ to HfO₂, which should shift nothing, yet its vacuum step lies 0.26 ± 0.05 V from that of the stack with no layer, for an unknown cause. So the zero of these shifts is unsure by about that much, and those from the blank were mostly more negative than the measured ones.", "threshold_shift_of_all_cells_V": {"mean": -0.968, "standard_error": 0.074, "cells": 127, "mean_from_the_stack_with_no_layer": -0.707}, "r2SCAN": {"vacuum_step_hafnia_less_silica_eV": -0.974, "slab_gap_eV": 3.342, "highest_filled_state_shares": {"Si": 0.01, "O": 0.93, "Hf": 0.03, "Ca": 0.0, "Po": 0.03}, "lowest_empty_state_shares": {"Si": 0.03, "O": 0.5, "Hf": 0.04, "Ca": 0.01, "Po": 0.43}, "threshold_shift_V": -1.168, "largest_force_left_eV_per_angstrom": 0.056, "dopants": {"Ca": {"effective_coordination_number": 5.39, "oxygen_bond_angstrom": 2.414, "share_of_its_oxygens_on_Si": 0.45, "share_of_its_oxygens_on_Hf": 0.7}, "Po": {"effective_coordination_number": 3.9, "oxygen_bond_angstrom": 2.09, "share_of_its_oxygens_on_Si": 0.53, "share_of_its_oxygens_on_Hf": 0.41}}, "Si_O_Si_bridges": 40, "oxygens_on_one_Si": 16, "O_O_bonds": 0}, "structure_from_the_learned_potentials": {"cell_angstrom": [10.5, 10.5, 29.0], "elements": "Si Si O O O Si O Si Si O O Si O O Si O O O O O O Si O O Si Si Si Si O O O Si O O O O Si O Si O O O O O Si O O O Si O O Si O Si O O Si O O O Si O Si O O O O O Si O Si O Hf O Hf O O O O O O O O O Hf Hf Hf Hf O O O O O O O Hf Hf Hf O O O O O Hf Hf O O O O Hf O Hf O O O Hf O Hf Hf O Hf O O Hf O O O O Hf Hf Hf O Hf O O O O O Hf O Hf O O O O O O Ca Po O O O O Ca O Po O Po Po O O O Ca Ca", "tags": "11010011101110000100101101000010011000100000001101111100010111110011101111111111112121212122211211222122222122221212212212121221212111212111122211111111111111111111", "positions_angstrom": [[8.853, 6.772, 12.151], [5.681, 7.499, 9.491], [6.332, 1.3, 5.19], [1.478, 4.827, 13.918], [5.314, 8.679, 8.397], [4.929, 1.329, 6.043], [5.175, 1.632, 11.486], [8.194, 4.132, 10.601], [3.038, 1.042, 13.414], [9.841, 3.925, 6.917], [6.692, 4.36, 11.13], [1.345, 3.432, 13.18], [6.592, 9.271, 13.553], [1.359, 10.039, 5.436], [8.41, 9.022, 7.384], [3.289, 8.158, 5.616], [5.456, 6.79, 6.413], [8.951, 5.51, 11.109], [3.045, 9.826, 7.629], [9.927, 9.384, 6.955], [4.418, 6.558, 10.006], [8.284, 3.799, 7.378], [3.056, 2.449, 9.905], [8.821, 2.319, 16.591], [10.483, 0.13, 6.081], [0.526, 9.939, 13.198], [7.74, 1.018, 5.964], [6.879, 6.454, 7.107], [4.402, 2.863, 6.123], [0.426, 1.409, 6.951], [1.304, 3.462, 11.554], [3.821, 6.833, 6.396], [3.861, 0.31, 5.353], [10.202, 0.478, 12.242], [6.769, 0.919, 15.479], [8.003, 7.577, 6.779], [0.567, 2.962, 7.343], [3.082, 6.84, 7.874], [1.74, 3.438, 10.01], [7.867, 2.301, 6.95], [8.279, 9.181, 8.976], [9.19, 0.723, 5.21], [6.716, 6.516, 8.727], [3.444, 5.372, 5.769], [4.472, 10.071, 8.402], [1.948, 3.514, 6.768], [2.285, 5.531, 19.996], [4.123, 10.428, 9.891], [2.856, 9.693, 5.999], [7.535, 6.737, 13.143], [9.006, 2.846, 11.243], [3.381, 5.759, 9.032], [6.417, 8.215, 10.7], [7.876, 0.988, 16.646], [8.104, 3.951, 8.97], [0.556, 2.949, 8.961], [3.469, 4.04, 6.719], [1.704, 0.325, 14.001], [7.447, 10.14, 6.746], [8.151, 1.674, 13.448], [9.42, 1.896, 12.512], [7.044, 0.928, 18.056], [6.862, 7.824, 14.172], [4.338, 5.525, 13.291], [3.98, 4.497, 8.224], [5.157, 0.792, 7.577], [10.106, 6.673, 13.212], [7.451, 0.02, 11.318], [3.81, 1.241, 10.736], [7.414, 4.981, 6.682], [7.794, 9.14, 10.585], [8.895, 8.184, 11.353], [7.334, 6.626, 19.664], [3.917, 2.762, 18.134], [7.709, 1.94, 19.661], [7.551, 3.65, 18.511], [9.217, 0.421, 19.746], [8.968, 10.252, 16.761], [4.333, 0.052, 18.392], [9.075, 5.021, 16.177], [5.71, 5.374, 19.9], [1.975, 7.189, 14.85], [2.335, 9.694, 23.802], [2.285, 0.3, 19.909], [2.333, 3.01, 22.276], [2.272, 4.126, 18.582], [5.833, 8.259, 22.282], [6.418, 0.718, 13.058], [4.084, 6.855, 21.796], [5.767, 2.518, 20.092], [9.335, 9.69, 23.807], [7.583, 9.377, 21.989], [2.333, 1.634, 23.749], [6.323, 6.294, 17.695], [2.469, 10.4, 16.478], [4.085, 0.344, 23.374], [9.44, 9.272, 18.596], [9.481, 4.12, 17.806], [2.334, 6.884, 23.752], [0.584, 9.377, 21.986], [0.586, 6.856, 21.795], [9.468, 8.05, 20.219], [0.583, 4.127, 21.984], [5.834, 3.01, 22.276], [7.585, 0.343, 23.375], [2.331, 4.442, 23.803], [7.582, 6.857, 21.796], [3.809, 5.294, 17.928], [4.082, 1.606, 21.792], [7.584, 5.594, 23.375], [0.586, 1.605, 21.791], [9.334, 3.01, 22.276], [5.939, 2.986, 13.537], [5.835, 4.438, 23.805], [5.761, 7.932, 20.166], [4.083, 5.594, 23.377], [7.585, 1.606, 21.792], [2.628, 9.444, 18.36], [0.584, 5.593, 23.374], [9.334, 6.88, 23.749], [0.548, 1.468, 19.666], [4.084, 4.128, 21.988], [9.165, 5.664, 19.287], [9.334, 8.26, 22.28], [0.405, 7.968, 17.985], [4.087, 9.38, 21.985], [9.334, 1.63, 23.745], [5.628, 3.803, 16.249], [2.335, 8.26, 22.279], [3.959, 1.477, 19.702], [0.585, 0.344, 23.372], [2.347, 8.067, 20.025], [4.066, 6.726, 19.597], [2.294, 2.8, 20.166], [5.833, 9.688, 23.81], [7.825, 7.909, 15.528], [9.334, 4.44, 23.803], [9.48, 2.889, 20.128], [5.58, 4.143, 18.148], [0.771, 5.298, 17.927], [0.521, 6.657, 19.557], [5.835, 1.628, 23.744], [7.584, 4.128, 21.986], [5.831, 6.879, 23.751], [0.71, 2.743, 18.049], [2.147, 5.044, 9.808], [10.448, 2.698, 13.544], [7.556, 3.583, 15.04], [6.172, 8.16, 16.925], [2.709, 2.635, 13.675], [1.194, 8.759, 12.383], [4.434, 0.64, 14.046], [7.793, 8.185, 18.316], [3.933, 5.735, 15.464], [2.766, 0.75, 11.855], [4.939, 3.978, 12.159], [5.514, 7.297, 15.01], [0.553, 0.55, 16.037], [1.726, 6.756, 12.956], [0.633, 10.494, 18.132], [10.317, 9.533, 14.64], [3.913, 7.911, 17.911], [10.112, 6.983, 15.698], [4.694, 1.324, 16.316]]}, "structure_after_r2SCAN": {"cell_angstrom": [10.5, 10.5, 29.0], "elements": "Si Si O O O Si O Si Si O O Si O O Si O O O O O O Si O O Si Si Si Si O O O Si O O O O Si O Si O O O O O Si O O O Si O O Si O Si O O Si O O O Si O Si O O O O O Si O Si O Hf O Hf O O O O O O O O O Hf Hf Hf Hf O O O O O O O Hf Hf Hf O O O O O Hf Hf O O O O Hf O Hf O O O Hf O Hf Hf O Hf O O Hf O O O O Hf Hf Hf O Hf O O O O O Hf O Hf O O O O O O Ca Po O O O O Ca O Po O Po Po O O O Ca Ca", "tags": "11010011101110000100101101000010011000100000001101111100010111110011101111111111112121212122211211222122222122221212212212121221212111212111122211111111111111111111", "positions_angstrom": [[8.71, 6.833, 12.137], [5.673, 7.495, 9.484], [6.332, 1.3, 5.19], [1.342, 4.858, 13.904], [5.314, 8.679, 8.397], [4.929, 1.329, 6.043], [5.048, 1.661, 11.456], [8.115, 4.205, 10.58], [2.832, 1.041, 13.336], [9.841, 3.925, 6.917], [6.613, 4.446, 11.098], [1.22, 3.465, 13.163], [6.388, 9.32, 13.437], [1.359, 10.039, 5.436], [8.41, 9.022, 7.384], [3.289, 8.158, 5.616], [5.456, 6.79, 6.413], [8.862, 5.59, 11.081], [3.045, 9.826, 7.629], [9.927, 9.384, 6.955], [4.417, 6.547, 10.0], [8.284, 3.799, 7.378], [3.014, 2.479, 9.867], [8.431, 2.515, 16.468], [10.483, 0.13, 6.081], [0.329, 9.957, 13.119], [7.74, 1.018, 5.964], [6.879, 6.454, 7.107], [4.402, 2.863, 6.123], [0.426, 1.409, 6.951], [1.244, 3.504, 11.537], [3.821, 6.833, 6.396], [3.861, 0.31, 5.353], [10.021, 0.519, 12.171], [6.414, 1.08, 15.297], [8.003, 7.577, 6.779], [0.567, 2.962, 7.343], [3.082, 6.84, 7.874], [1.706, 3.466, 10.002], [7.867, 2.301, 6.95], [8.279, 9.181, 8.976], [9.19, 0.723, 5.21], [6.716, 6.516, 8.727], [3.444, 5.372, 5.769], [4.472, 10.071, 8.402], [1.948, 3.514, 6.768], [1.834, 5.782, 19.828], [4.071, 10.422, 9.882], [2.856, 9.693, 5.999], [7.354, 6.773, 13.074], [8.903, 2.928, 11.245], [3.376, 5.761, 9.025], [6.386, 8.228, 10.692], [7.494, 1.187, 16.485], [8.104, 3.951, 8.97], [0.556, 2.949, 8.961], [3.469, 4.04, 6.719], [1.488, 0.351, 13.898], [7.447, 10.14, 6.746], [7.992, 1.736, 13.414], [9.267, 1.938, 12.483], [6.616, 1.148, 17.865], [6.64, 7.874, 14.07], [4.071, 5.541, 13.066], [3.98, 4.497, 8.224], [5.157, 0.792, 7.577], [9.93, 6.706, 13.225], [7.337, 0.088, 11.253], [3.71, 1.242, 10.69], [7.414, 4.981, 6.682], [7.731, 9.2, 10.567], [8.814, 8.268, 11.394], [6.895, 6.894, 19.517], [3.453, 3.009, 17.946], [7.258, 2.169, 19.489], [7.12, 3.876, 18.344], [8.768, 0.669, 19.564], [8.559, 10.439, 16.553], [3.921, 0.316, 18.262], [8.678, 5.216, 16.044], [5.278, 5.627, 19.748], [1.816, 7.27, 14.777], [1.868, 9.96, 23.631], [1.835, 0.562, 19.74], [1.866, 3.276, 22.106], [1.835, 4.4, 18.403], [5.365, 8.524, 22.111], [6.249, 0.779, 13.032], [3.616, 7.121, 21.625], [5.309, 2.785, 19.887], [8.867, 9.956, 23.636], [7.115, 9.643, 21.819], [1.865, 1.9, 23.578], [5.96, 6.472, 17.533], [2.053, 10.577, 16.352], [3.618, 0.61, 23.203], [8.975, 9.514, 18.423], [9.062, 4.343, 17.688], [1.866, 7.15, 23.581], [0.116, 9.643, 21.816], [0.119, 7.122, 21.624], [9.008, 8.304, 20.042], [0.116, 4.393, 21.813], [5.366, 3.276, 22.106], [7.117, 0.609, 23.204], [1.864, 4.708, 23.632], [7.114, 7.123, 21.625], [3.405, 5.546, 17.779], [3.615, 1.872, 21.622], [7.116, 5.86, 23.204], [0.118, 1.871, 21.62], [8.866, 3.275, 22.105], [5.711, 3.087, 13.451], [5.367, 4.704, 23.635], [5.306, 8.184, 20.004], [3.616, 5.86, 23.206], [7.117, 1.871, 21.621], [2.236, 9.688, 18.224], [0.117, 5.859, 23.203], [8.867, 7.146, 23.578], [0.102, 1.72, 19.496], [3.616, 4.394, 21.818], [8.724, 5.913, 19.139], [8.866, 8.525, 22.11], [-0.058, 8.217, 17.817], [3.619, 9.646, 21.814], [8.866, 1.895, 23.574], [5.214, 3.989, 16.115], [1.867, 8.526, 22.108], [3.496, 1.749, 19.539], [0.117, 0.61, 23.202], [1.875, 8.318, 19.852], [3.631, 6.974, 19.452], [1.834, 3.068, 19.988], [5.366, 9.954, 23.64], [7.532, 8.017, 15.457], [8.867, 4.706, 23.633], [9.023, 3.133, 19.935], [5.147, 4.366, 18.031], [0.327, 5.577, 17.752], [0.077, 6.921, 19.404], [5.367, 1.894, 23.573], [7.117, 4.394, 21.816], [5.363, 7.145, 23.581], [0.288, 2.995, 17.881], [2.13, 5.062, 9.794], [10.328, 2.713, 13.509], [7.214, 3.827, 14.945], [5.785, 8.3, 16.719], [2.551, 2.632, 13.669], [1.013, 8.776, 12.316], [4.224, 0.632, 13.958], [7.273, 8.491, 18.19], [3.697, 5.737, 15.262], [2.607, 0.786, 11.763], [4.816, 4.036, 11.994], [5.256, 7.334, 14.816], [0.161, 0.686, 15.884], [1.518, 6.799, 12.92], [0.181, 10.734, 17.964], [10.073, 9.587, 14.554], [3.546, 8.18, 17.795], [9.888, 7.103, 15.68], [4.352, 1.569, 16.171]]}, "run_times": ["melt and quench of 2 cells with the learned potential PET-MAD, 64 runs (164 atoms): 1,978 to 8,835 s each on 4 vCPUs (AMD EPYC, Intel Xeon).", "r²SCAN relaxation, 127 runs (164 atoms): 495 to 2,556 s each on 16 vCPUs (AMD EPYC, Intel Xeon).", "HSE06 single point, 4 runs (164 atoms): 1,406 to 2,789 s each on 16 vCPUs (Intel Xeon)."]}